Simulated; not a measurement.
{"property": "adsorption energy beyond DFT", "adsorbate": "SiH2Cl2", "adsorbate_name": "dichlorosilane", "adsorbate_formula": "H2Cl2Si", "surface": "bare Cu(111)", "series": ["Adsorption of the chlorosilanes on bare Cu(111), changing the number of Cl", "Adsorption of the disubstituted silanes, SiH2X2, on bare Cu(111), changing the group X", "Adsorption of SiH2Cl2 on the close-packed faces of bare metals, changing the metal", "Adsorption of SiH2Cl2 on bare Cu, changing the face", "Adsorption of SiH2Cl2 on the metals, nitrides and oxides that meet in selective deposition, changing the surface"], "definition": "The energy of the slab with one adsorbate, less those of the relaxed clean slab and the free adsorbate, so that a negative one means binding. It has no zero-point, thermal or spin–orbit term.", "slab": "The slab was cut from the bulk crystal, with 4 atomic layers. The lowest 2 are held at the bulk's places. Its cell has 64 Cu, and one adsorbate on one side, which is 1.14 per nm².", "structures": "A value beyond DFT is from single points on r²SCAN+rVV10's lattice and structures, and not at its own minimum. The structure with the adsorbate is the lowest found in which it stays whole, from poses that learned potentials proposed. Its Si is bonded to 2 Cu of the surface; 2 of its H are each bonded to 1 Cu of the surface.", "methods": {"RPA": "Exact exchange and the RPA's correlation on PBEsol's orbitals, with PAW, cutoffs of 570 eV for the orbitals and 200 eV for the response, and the DFT code's own corrections for that cutoff and for the mesh. It takes the whole slab, without spin, in a cell 22 Å high, with a shifted 2×2 mesh, and the free adsorbate in a box. The slab has Fermi–Dirac smearing of 0.1 eV.", "the functionals": "Plane-wave PAW DFT, with a dipole correction and Gaussian smearing of 0.2 eV, extrapolated to none. r²SCAN+rVV10 relaxed the slabs at a cutoff of 570 eV with a shifted 2×2 mesh, and their energies are single points with a shifted 4×4 mesh. rev-vdW-DF2 and vdW-DF2 each relaxed the lowest structure and its references again, with no search of its own (so a looser form may be lower in it) and with the slab scaled to its own lattice, at 510 eV (570 for vdW-DF2). The free adsorbate is in a box, at Γ with 0.01 eV of smearing. The DFT code's cutoffs are the middle of a smooth edge, and its single points have its search for lower electronic states. The slab's runs have no spin."}, "known_errors": {"beyond DFT": "This sort of face and adsorbate is unchecked against measurements. Against 16 measured energies of NH₃ and small organic molecules on Cu, Ag, Au and Pt, RPA erred by 0.12 eV (18%) on average, and missed our marks for changes between like cases; r²SCAN+rVV10 erred by 0.22 eV (31%) in the same cases. In tests of convergence alone, a finer mesh or a higher response cutoff moved the RPA by 0.01 eV (1%) on average.", "the functionals": "Against 16 measured energies of NH₃ and small organic molecules on Cu, Ag, Au and Pt, r²SCAN+rVV10 failed our check. It missed them by 0.22 eV on average (31% of their mean), always binding too strongly, and changes between like cases by 0.22 eV (42%). The other methods' errors in the energies were 11% in rev-vdW-DF2, 34% in vdW-DF2 and 55% in RPBE (4 cases). None of those adsorbates had Cl or Si. Against the RPA on its own structures, on Cu, Ru, Mo and TiN, r²SCAN+rVV10 bound molecules more strongly by 0.42 eV on average (44%, in 38 cases), and atoms and radicals by 0.45 eV (12%, in 17). rev-vdW-DF2 did so by 21% and 13%. In 70 random cases, two searches that were at least as thorough as this one differed by over 0.05 eV in five (by up to 1.2 eV, or about 50%), and in a sixth only one of them found a minimum with the molecule whole. So a lower structure is missed in a few per cent or more. In 25 cases, 1.3 to 2 times the area moved the energy by 0.02 eV on average (1%), and 0.19 at most. On ten metallic faces two more held layers moved CO's and O's energies by 0.06 eV on average (2%), and by 0.13 at most."}, "doubts": ["Some of these results are doubtful; see the notes after them."], "adsorption_energy_eV": {"RPA": -0.07, "r²SCAN+rVV10": -0.77, "rev-vdW-DF2": -0.43, "vdW-DF2": -0.27}, "agreement": "All the methods agree on the sign.", "structure": {"about": "In Å, from the slab's nearest atom, with z along the outward normal.", "cell_ang": [[10.07, 0.0, 0.0], [-5.035, 8.721, 0.0], [0.0, 0.0, 27.0]], "adsorbate": ["Si 0.66 1.12 1.90", "H -0.17 -0.31 1.58", "H 1.49 2.55 1.58", "Cl 2.10 0.29 3.12", "Cl -0.81 1.97 3.09"], "nearest_atoms_of_the_slab": ["Cu 0.00 0.00 0.00", "Cu 1.30 2.25 0.00", "Cu -1.25 -2.16 -0.06", "Cu 2.54 4.41 -0.06", "Cu 3.83 2.22 -0.08", "Cu 1.29 -2.17 -0.07", "Cu -2.53 0.03 -0.07", "Cu 0.01 4.43 -0.07", "Cu 2.57 0.02 -0.06", "Cu -1.27 2.23 -0.05", "Cu 0.03 -1.42 -2.08", "Cu 2.54 2.94 -2.08"]}, "notes_on_the_results": {"doubts": ["The RPA's value includes a correction of +0.25 eV for its mesh, which may be too coarse."]}, "run_times": ["the RPA on PBEsol's orbitals, in the DFT code, 2 runs (64 to 69 atoms): 107 to 115 s each on one H200.", "the RPA on PBEsol's orbitals, for the free adsorbate, in the DFT code (5 atoms): 23 s on one H200."]}